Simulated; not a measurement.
{"material": "amorphous Ga₆₁Sn₂₉Hf₁₀ oxide", "nominal_atomic_percent": {"Ga": 22.63, "Hf": 3.71, "O": 62.89, "Sn": 10.76}, "how_its_cells_were_made": "The learned potential PET-MAD-S 1.6 cooled 6 melts of about 99 atoms (starting temperature 3400 to 3800 K) at 75 to 83 K/ps, with its pressure corrected to DFT's, to 45% of their starting temperature, and then to 300 K in a few ps. VASP, in r²SCAN+rVV10 without spin, then relaxed each glass's atoms and volume at 0 K. Springs kept the hot anions from pairing. So fast a quench leaves more disorder than a real glass has, and the composition may really crystallise or unmix.", "cell": "Number 1 of 6. One cell's values scatter about the glass's.", "atoms_in_the_cell": {"Ga": 22, "Hf": 4, "O": 63, "Sn": 11}, "structure": {"method": "A learned potential's quench, last relaxed in r²SCAN+rVV10 by our DFT code.", "cubic_cell_side_angstrom": 10.681, "positions_angstrom": {"Ga": [[8.66, 3.19, 5.65], [7.54, 5.21, 8.03], [5.47, 7.24, 9.67], [7.77, 7.8, 3.81], [8.44, 4.69, 3.03], [8.3, 6.29, 0.47], [0.66, 0.57, 6.85], [4.98, 3.39, 6.9], [9.18, 1.28, 0.66], [7.9, 9.18, 0.13], [0.21, 4.41, 0.6], [5.65, 6.56, 6.38], [3.67, 8.88, 1.23], [8.25, 0.19, 3.12], [6.95, 2.06, 8.94], [5.54, 10.02, 8.46], [0.77, 10.27, 2.39], [1.26, 10.66, 10.07], [3.25, 9.51, 5.71], [6.84, 0.81, 5.86], [5.24, 10.05, 3.54], [10.51, 9.17, 5.09]], "Hf": [[4.49, 1.37, 0.53], [0.14, 2.84, 3.26], [9.78, 6.16, 5.55], [5.8, 4.4, 0.36]], "O": [[8.52, 1.15, 9.46], [1.96, 9.07, 1.77], [4.45, 5.73, 10.22], [4.16, 0.24, 4.89], [1.93, 6.5, 8.81], [4.92, 4.76, 2.48], [10.01, 2.88, 0.04], [6.53, 8.82, 9.56], [9.86, 4.09, 4.56], [9.91, 10.0, 6.74], [3.79, 2.33, 2.73], [6.33, 6.87, 4.56], [4.12, 5.97, 5.34], [1.0, 3.85, 8.74], [5.77, 3.35, 9.43], [9.14, 8.64, 9.43], [2.67, 5.97, 3.18], [6.85, 9.99, 7.03], [4.54, 2.99, 5.13], [7.31, 3.76, 4.16], [7.3, 7.04, 7.33], [8.07, 7.83, 1.37], [3.74, 3.42, 0.29], [3.92, 9.85, 7.56], [7.5, 4.95, 1.45], [2.26, 1.68, 6.5], [4.0, 8.51, 10.11], [8.66, 4.82, 6.55], [0.99, 5.39, 6.19], [10.06, 4.49, 2.2], [2.87, 0.59, 10.54], [9.91, 9.85, 3.44], [8.82, 8.14, 5.39], [4.12, 8.57, 4.2], [8.83, 6.34, 3.7], [7.05, 9.45, 3.59], [10.41, 2.48, 6.76], [4.77, 7.25, 7.92], [1.3, 8.99, 9.2], [8.49, 1.4, 5.42], [4.92, 7.59, 1.72], [1.44, 10.13, 5.54], [0.02, 0.13, 0.75], [5.65, 0.75, 9.65], [6.99, 5.95, 9.81], [1.27, 1.06, 3.45], [9.99, 7.17, 7.41], [8.23, 3.57, 8.67], [6.39, 1.02, 3.95], [0.59, 0.96, 8.68], [9.96, 5.93, 10.38], [0.54, 7.46, 4.63], [1.75, 3.42, 4.57], [6.07, 2.57, 1.41], [2.5, 7.96, 6.46], [6.02, 4.86, 7.03], [3.37, 4.0, 7.65], [6.18, 1.96, 7.16], [1.37, 3.1, 1.74], [4.67, 10.43, 1.81], [1.86, 5.28, 0.53], [9.2, 1.75, 2.57], [7.93, 10.67, 1.2]], "Sn": [[2.22, 6.51, 5.11], [2.93, 4.25, 2.04], [2.91, 1.74, 4.52], [8.47, 8.68, 7.4], [0.1, 7.35, 9.21], [9.98, 2.56, 8.77], [5.69, 2.9, 3.4], [2.81, 4.75, 9.49], [3.02, 8.18, 8.39], [4.67, 6.67, 3.43], [1.54, 3.55, 6.73]]}}, "density": {"method": "The volume that VASP's r²SCAN+rVV10 gave after the learned potential's quench.", "known_error": "It was 4% from the measured density (root mean square) in 45 oxide glasses and dense films.", "g_per_cm3": 6.22}, "thermal_conductivity": {"method": "Calculated by the harmonic theory of Allen and Feldman, in r²SCAN+rVV10 without spin, by our plane-wave PAW DFT code. That relaxed the cell's atoms again at its volume, to 0.003 eV/Å, and found its force constants by perturbation theory, at 500 eV and Γ. They were interpolated to 4×4×4 wavevectors, with the long-ranged forces of the Born charges. A mode's diffusivity sums its couplings to the others by the heat flux, and we gave that sum's delta function a Gaussian's standard deviation of 1.1 meV, which is four spacings of the lower half of the modes. The modes have Bose–Einstein statistics, and the structure is frozen at every temperature. Anharmonicity, the long free paths of sound waves, any electrons' heat and a film's interfaces are left out.", "known_error": "It usually reads low, and it failed its check on films. For about 55 bulk oxide glasses at room temperature, it gave a median 0.8 of the measured value, and 0.65 to 1.1 for eight in ten. About a quarter of those were measured as diffusivities, which we multiplied by our own heat capacities. For 19 oxide and nitride films the median was 0.8 too, but that range was 0.5 to 1.6, and it predicted the changes between one laboratory's films no better than assuming none. In–Zn and In–Ga–Zn oxides read 0.45 to 0.75, and no oxide of Hf or Zr could be checked. Other temperatures are nearly unchecked, and the cold values can be much lower still, as Si₃N₄'s was at 100 K.", "cautions": ["Some of these results are doubtful; see the notes after them."], "at_300_k_w_per_m_k": 0.84, "along_x_y_and_z_at_300_k_w_per_m_k": [0.856, 0.795, 0.868], "by_temperature_w_per_m_k": {"100 K": 0.443, "150 K": 0.598, "200 K": 0.707, "250 K": 0.785, "300 K": 0.84, "400 K": 0.909, "500 K": 0.947, "600 K": 0.969}, "notes_on_the_results": {"cautions": ["In this cell, some interpolated modes away from Γ are imaginary, and are left out."]}}, "dielectric_response": {"method": "Perturbation theory in r²SCAN+rVV10 by our DFT code, on a shifted 2×2×2 mesh, with the ions' part from the harmonic modes at Γ. One soft mode can dominate that part in a cell.", "known_error": "These weren't themselves checked against measurements. In 356 oxide cells both constants were a median 2% above those of a method in VASP, whose static constant erred by about 25% against measured oxides. That one was 1.6 to 1.8 times too high for five of nine films with much La or Zr, and only 0.4 to 0.6 of the four highest measured constants, those of Nb₂O₅, SrTa₂O₆, LaLuO₃ and a bismuth borate.", "electronic_dielectric_constant": 3.88, "static_dielectric_constant": 12.9, "mean_born_charges_e": {"Ga": 3.08, "Hf": 4.7, "O": -2.07, "Sn": 4.0}}, "run_times": ["r²SCAN+rVV10 relaxation, perturbation theory with a field and Allen–Feldman sums in our DFT code (100 atoms): 517 s on 16 vCPUs (AMD EPYC)."]}